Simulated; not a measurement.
{"formula": "Y2CoNi", "space_group": "P2_1/m", "property": "magnetic moments under pressure", "method": {"name": "r²SCAN, from cells of slightly less and more volume with the shape and atoms relaxed, at 0 K", "program": "dft", "known_error": "In our tests of r²SCAN on three strongly magnetic metals, the net moment's fall with pressure was within 12% of the measured one in two of them, but three times too small in YFe₂, and in 29 crystals whose d ln m/d ln V was 1 or more, another meta-GGA found no magnetic order in half, and typically differed by a factor of two in the rest."}, "notes": ["The remaining notes are on the crystal's structure and ground state.", "r²SCAN puts the magnetic metals Cr, Fe and Co too low in energy beside many of their compounds, so one that has been made can seem unstable, most of all where that element is among its competing phases.", "A non-collinear magnetic order, of which none was calculated, may be lower.", "r²SCAN can give a metal moments that are too large, or that the real one lacks, and can choose the wrong order."], "values": {"log_moment_slope_with_log_volume": 1.85, "hydrostatic_bulk_modulus_GPa": 70.2}, "structure": {"cell": {"a": 5.769, "b": 3.822, "c": 7.902, "beta": 110.36}, "sites": [["Y", "2e", 0.2147, 0.25, 0.4294], ["Y", "2e", 0.2178, 0.25, 0.9285], ["Co", "2e", 0.6293, 0.25, 0.2812], ["Ni", "2e", 0.6272, 0.25, 0.7836]], "relaxed_in": "r²SCAN", "starting_structure": "a calculated one from the Alexandria database"}, "ground_state": {"method": "r²SCAN", "program": "dft", "energy_above_hull_meV_per_atom": 51, "magnetic_order": "antiferromagnetic"}, "notes_on_the_results": {"notes": ["With 2% less and more volume (steps of 0.02 in ln V), and the shape and atoms relaxed, in the same magnetic order, the pressure changes by +1.47 and −1.33 GPa, which is a bulk modulus of 70.2 GPa. Each 1% of volume changes a by 0.46%, b by 0.26% and c by 0.26%, and the angles too.", "The integral of the spin density's size, which is 0.63 μB per atom, changes by −3.84% when squeezed and by +3.56% when stretched, so d ln m/d ln V is 1.85."]}, "run_times": {"this_property": ["r²SCAN relaxation in a fixed cell, 9 runs (8 atoms, 560 k-points, spin-polarised): from 93 s (3 steps) to 3.3 min (4 steps) on 16 vCPUs (Intel Xeon), summing to 23 min."]}}